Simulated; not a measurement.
{"formula": "CsYIn2Cl6", "space_group": "R3", "property": "refractive index and optical absorption", "method": {"name": "r²SCAN+rVV10 by independent particles, moved to HSE06's gap, without excitons, local fields, phonons or spin–orbit coupling", "program": "dft", "known_error": "In our tests on 54 crystals with direct gaps over 1.2 eV, it missed the refractive index measured below the gap by 3% on average, while Abbe numbers were about a quarter too high, and absorption near the edge was often only half the measured."}, "notes": ["The onsets rest on HSE06's gap, which is too narrow in such halides, and leave out excitons, which lower a real edge and so take back part of that error. In our tests on five, that gap lay from 1.5 eV under the measured edge of absorption to 0.3 above it.", "Coordinates of k are in the reciprocal axes of the conventional cell.", "The remaining notes are on the crystal's structure and ground state.", "The gap of a halide in r²SCAN+rVV10 is typically 25 to 35% too narrow, by our tests."], "caution": "Some of these results are doubtful; see the notes after them.", "values": {"refractive_index_at_long_wavelengths": 1.87, "electronic_permittivity": 3.51, "refractive_index_at_589_nm": 1.94, "refractive_index_at_589_nm_by_polarisation": {"across c": 1.94, "along c": 1.93}, "birefringence_at_long_wavelengths": 0.014, "birefringence_at_589_nm": 0.015, "abbe_number": 19, "onset_of_direct_absorption_at_1_per_μm_eV": 4.45, "onset_above_band_gap_eV": 0.18, "onset_of_direct_absorption_at_10_per_μm_eV": 4.47, "direct_absorption_at_589_nm_per_μm": 0, "efficiency_of_an_ideal_solar_cell_0.5_μm_thick_by_direct_absorption_percent": 0.0}, "structure": {"cell": {"a": 8.041, "c": 17.636}, "sites": [["Cs", "3a", 0, 0, 0], ["Y", "3a", 0, 0, 0.4634], ["In", "3a", 0, 0, 0.2389], ["In", "3a", 0, 0, 0.7594], ["Cl", "9b", 0.0532, 0.3039, 0.5379], ["Cl", "9b", 0.0333, 0.7688, 0.3626]], "relaxed_in": "r²SCAN+rVV10", "starting_structure": "a calculated one from the Alexandria database"}, "ground_state": {"method": "r²SCAN+rVV10", "program": "dft", "energy_above_hull_meV_per_atom": 73, "magnetic_order": "none"}, "notes_on_the_results": {"notes": ["Every transition is moved up by 0.56 eV, which makes the least direct gap 4.45 eV, as in HSE06. The band gap in HSE06 is 4.27 eV, and without phonons nothing is absorbed between the two.", "The transition across r²SCAN+rVV10's least direct gap, at a point near k = (0.11, 0.32, 1.24), is allowed: its Kane energy 2|p|²/m is 1.06 eV, as a mean over polarisations (0.72 across c and 1.7 along c).", "Up to 11 eV, the mean ε₂, smoothed by 0.1 eV, has peaks of 4.8 at 4.8 eV, 4.8 at 6.9 eV, 2.7 at 9.0 eV and 3.0 at 9.7 eV.", "Spin–orbit coupling, which is left out, narrows the band gap by 0.07 eV, and may move the onsets by as much.", "The remaining notes are on the crystal's structure and ground state.", "The crystal's relaxation moved far from the starting structure."]}, "run_times": {"this_property": ["HSE06 single point with band energies (10 atoms, 3×3×3 k-mesh, bands at 5 k-points): 21 s on 16 vCPUs (Intel Xeon).", "r²SCAN+rVV10 single point with independent-particle optics (10 atoms, 4×4×4 k-mesh, 106 bands, k·p interpolation between the k-points): 85 s on 4 vCPUs (Intel Xeon).", "r²SCAN+rVV10 single point with independent-particle optics (10 atoms, 4×4×4 k-mesh, 1 k-point for the optics, 33 empty bands): 57 s on 4 vCPUs (Intel Xeon).", "Together these used 15 vCPU-minutes."]}}